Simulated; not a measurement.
{"formula": "Tb3Ni13B2", "space_group": "P6/mmm", "property": "magnetic ground state among collinear orders", "method": {"name": "r²SCAN", "program": "our DFT code", "known_error": "On metals of V to Ni other than oxides and halides in our tests, it told rightly whether a magnet has a net moment or is an antiferromagnet in 82 of 96, made strong magnets' net moments 14% too large on average, and gave moments to 13 of 22 that have no magnetic order. Its competing phases and elements may have used any of our builds. Put on one zero, their energies agreed within 0.13 meV per atom in nine of ten, but about one magnetic run in fifty ended in another state."}, "notes": ["The moments are spins alone, and a site's is that within a sphere whose radius is about 0.4 of its atom's shortest bond.", "A label such as Tb2 counts that element's sites, in the structure's order.", "Tb is calculated as trivalent, with its 4f electrons held in the core, so their moment and levels are left out. Its PAW file is pslibrary's, regenerated with an added f projector that was set by agreement with VASP.", "Plain r²SCAN's moments in the antiferromagnetic metals that we tested were about right where the measured ones are large, but 1 to 2 μB too high where those are about 2 μB or less. Plain r²SCAN also gives moments, small or large, to many metals that have no magnetic order."], "caution": "Some of these results are doubtful; see the notes after them.", "structure": {"cell": {"a": 4.909, "c": 10.799}, "sites": [["Tb", "1a", 0, 0, 0], ["Tb", "2e", 0, 0, 0.3274], ["Ni", "3g", 0.5, 0, 0.5], ["Ni", "4h", "1/3", "2/3", 0.3198], ["Ni", "6i", 0.5, 0, 0.1338], ["B", "2c", "1/3", "2/3", 0]], "relaxed_in": "r²SCAN", "starting_structure": "a measured one from the Crystallography Open Database"}, "values": {"magnetic_order_without_4f_moments": "antiferromagnetic", "kind_of_order_is_decided_in_this_method": false, "net_moment_without_4f_moments_μB_per_formula_unit": 0.0, "site_moments_without_4f_moments_μB": {"Tb2": [0.05, -0.05], "Ni1": [0.49, -0.49], "Ni2": [0.3, -0.3], "Ni3": [0.1, -0.1]}, "list_of_orders": [{"order": "the ground state's order (spins opposed in none of the Ni1–Ni1 pairs at 2.45 Å, none of the Ni2–Ni2 pairs at 6.88 Å and all at 6.91 Å)", "energy_meV_per_magnetic_atom": -1.9}, {"order": "parallel spins", "energy_meV_per_magnetic_atom": 0}, {"order": "spins opposed in 1/3 of the Ni1–Ni1 pairs at 2.45 Å and all of the Ni2–Ni2 pairs at 6.91 Å (0.3 μB on only 5/7 of the Ni)", "energy_meV_per_magnetic_atom": 16.0}]}, "ground_state": {"method": "r²SCAN", "program": "our DFT code", "energy_above_hull_meV_per_atom": 3}, "notes_on_the_results": {"notes": ["By their coarse meshes of k-points, the list's energies can be several meV off.", "The magnetic order is undecided, since the lowest states are too close to rank with confidence. One of them has a net moment of 2.1 μB per formula unit, and the values are for another. Spins are parallel out to 6.88 Å, and opposed in all of the Ni2–Ni2 pairs at 6.91 Å and in none of the Ni1–Ni2 pairs at 7.35 Å. The spins form (001) layers 1.9 to 6.9 Å apart, three up and three down. DFT often gives a metal weak moments, outside its 4f shells, that the real one lacks, so this one's may not be real. In the real crystal, ordered 4f spins can induce such weak moments, and set their order.", "This is the lowest state found from 22 collinear starts. The list's distances and energies, per magnetic atom, are from rougher runs with fewer k-points, on the structure relaxed from parallel spins. With the full k-points, and relaxed only where that promised a gain, this state lies 2.3 meV per magnetic atom below parallel spins. Relaxing this order promised next to no gain, so its structure is the one to which the parallel start relaxed. The list leaves out the state without moments, which lies at +20. The atoms that count as magnetic here are 54% of the Ni."]}}